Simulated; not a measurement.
{"formula": "C22H20F12HgN4P2", "space_group": "P-1", "property": "Bader charges", "method": {"name": "r²SCAN+rVV10, with Bader's analysis of the density", "program": "our DFT code", "known_error": "In our tests on over 100 crystals, our DFT code's and VASP's mean charges of an element differed by 0.01 e in the median, and by about 0.3 e at most, in perchlorates, where our DFT code's match a calculation with all the electrons."}, "notes": ["Sites are numbered by element in the order of the structure's list, and are given only where an element's atoms differ by 0.05 e or more.", "A Bader charge is not an oxidation state: in a salt it's usually smaller, and in an alloy it also counts how the atoms share the space.", "Our own script averages the atoms' charges, and gives any maximum of the density on a bond between two like atoms of a non-metal or metalloid to those atoms.", "The values leave out spin–orbit coupling.", "The remaining notes are on the crystal's structure and ground state.", "In a crystal of molecules, the gap in r²SCAN+rVV10 was typically 35 to 45% narrower than by G₀W₀ in our tests."], "values": {"mean_charges_e": {"N": -1.3, "H": 0.1, "Hg": 0.76, "C": 0.2, "P": 4.0, "F": -0.83}, "charges_of_unlike_sites_e": {"H1": 0.07, "H2": 0.09, "H3": 0.1, "H4": 0.1, "H5": 0.09, "H6": 0.06, "H7": 0.18, "H8": 0.1, "H9": 0.07, "H10": 0.16, "C1": -0.03, "C2": -0.02, "C3": 0.31, "C4": -0.07, "C5": -0.01, "C6": -0.02, "C7": 0.93, "C8": -0.03, "C9": 0.32, "C10": 0.39, "C11": 0.41}, "mean_basin_volumes_Å3": {"N": 11.2, "H": 5.9, "Hg": 21.5, "C": 9.9, "P": 2.1, "F": 14.5}}, "structure": {"cell": {"a": 8.283, "b": 9.363, "c": 9.555, "alpha": 62.85, "beta": 63.55, "gamma": 72.7}, "sites": [["N", "2i", 0.1995, 0.9922, 0.2115], ["N", "2i", 0.289, 0.1729, 0.9599], ["H", "2i", 0.027, 0.0689, 0.5647], ["H", "2i", 0.0506, 0.5113, 0.8311], ["H", "2i", 0.1822, 0.8113, 0.4458], ["H", "2i", 0.2203, 0.1332, 0.6424], ["H", "2i", 0.2373, 0.4276, 0.2155], ["H", "2i", 0.3053, 0.5947, 0.316], ["H", "2i", 0.3558, 0.0403, 0.3116], ["H", "2i", 0.3817, 0.3757, 0.7481], ["H", "2i", 0.4256, 0.1988, 0.7064], ["H", "2i", 0.4738, 0.2698, -0.0126], ["Hg", "1a", 0, 0, 0], ["C", "2i", 0.0249, 0.4415, 0.7802], ["C", "2i", 0.0498, 0.747, 0.3362], ["C", "2i", 0.0965, 0.8678, 0.3703], ["C", "2i", 0.1184, 0.2276, 0.677], ["C", "2i", 0.1379, 0.5253, 0.244], ["C", "2i", 0.1548, 0.3185, 0.7393], ["C", "2i", 0.1785, 0.0558, 0.0616], ["C", "2i", 0.1764, 0.62, 0.3003], ["C", "2i", 0.3244, 0.2702, 0.778], ["C", "2i", 0.3218, 0.0702, 0.2043], ["C", "2i", 0.3789, 0.1835, 0.0453], ["P", "2i", 0.3489, 0.7401, 0.7149], ["F", "2i", 0.131, 0.7466, 0.7816], ["F", "2i", 0.3375, 0.9157, 0.5653], ["F", "2i", 0.3225, 0.8287, 0.8371], ["F", "2i", 0.3591, 0.5655, 0.8632], ["F", "2i", 0.375, 0.6535, 0.5916], ["F", "2i", 0.435, 0.2625, 0.3526]], "relaxed_in": "r²SCAN+rVV10", "starting_structure": "a measured one from the Crystallography Open Database"}, "ground_state": {"method": "r²SCAN+rVV10", "program": "our DFT code", "energy_above_hull_meV_per_atom": 183, "magnetic_order": "none"}, "run_times": {"this_property": ["Our DFT code, r²SCAN+rVV10 single point with Bader charges (61 atoms, 80 k-points): 75 s on 16 vCPUs (Intel Xeon)."]}}